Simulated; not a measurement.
{"formula": "Li2Sc2PdPtAl2", "space_group": "P-4m2", "property": "electric field gradients and quadrupole couplings", "method": {"name": "r²SCAN", "program": "our DFT code", "known_error": "These runs use's own PAW data, which differ from the ground state's."}, "notes": ["The gradients are for atoms at rest. Vzz is the tensor's principal value of largest size. A coupling is the size of eQVzz/h, for the isotope's tabulated quadrupole moment Q (Stone, IAEA, INDC(NDS)-0833, 2021). A site's number counts its element's sites in the structure's order.", "Spin–orbit coupling is left out, which can move the gradients at and beside Pt. In our tests it moved some heavy elements' by next to nothing, and Bi's in Bi₂Se₃ by over half.", "We haven't compared a gradient at Pt with measurement, so the known error doesn't cover it."], "caution": "Some of these results are doubtful; see the notes after them.", "values": {"sites": {"Li1": {"Vzz_1e21_V_per_m2": 0.0}, "Li2": {"Vzz_1e21_V_per_m2": -0.01}, "Sc": {"Vzz_1e21_V_per_m2": -0.8, "asymmetry": 1.0, "isotope": "45Sc", "quadrupole_coupling_size_MHz": 4.25, "highest_NQR_line_MHz": 0.814}, "Pd": {"Vzz_1e21_V_per_m2": -1.27, "asymmetry": 0.0, "isotope": "105Pd", "quadrupole_coupling_size_MHz": 20.3, "highest_NQR_line_MHz": 6.1}, "Pt": {"Vzz_1e21_V_per_m2": 3.47, "asymmetry": 0.0, "Vzz_axis": "along c"}, "Al": {"Vzz_1e21_V_per_m2": 0.29, "asymmetry": 0.8, "isotope": "27Al", "quadrupole_coupling_size_MHz": 1.02, "highest_NQR_line_MHz": 0.278}}}, "structure": {"cell": {"a": 4.476, "c": 6.335}, "sites": [["Li", "1a", 0, 0, 0], ["Li", "1c", 0.5, 0.5, 0.5], ["Sc", "2g", 0, 0.5, 0.251], ["Pd", "1b", 0.5, 0.5, 0], ["Pt", "1d", 0, 0, 0.5], ["Al", "2g", 0, 0.5, 0.7456]], "relaxed_in": "r²SCAN", "starting_structure": "a calculated one from the Open Quantum Materials Database"}, "ground_state": {"method": "r²SCAN", "program": "our DFT code", "energy_above_hull_meV_per_atom": 0, "magnetic_order": "none"}, "notes_on_the_results": {"notes": ["By Löwdin's projections in our DFT code, Pt's d orbitals hold 8.98 electrons, and dxy + dx²−y² − (dxz + dyz)/2 − dz² is −0.01, with z along the axis of Vzz. These counts move charge from anions to cations, so they compare only between sites with like neighbours, and to about 0.03 electron. A positive imbalance makes Vzz more positive, but uneven p orbitals, which aren't counted, often outweigh it.", "At Li1, Vzz is under 0.005 in size, and is counted as zero.", "The gradient at Pd and Pt is what is left of large parts that cancel. In our repeats of gradients over 0.3 × 10²¹ V/m² that passed our other checks, our DFT code's and VASP's sizes differed by over a quarter at 3 of 36 sites of Pd.", "At Li2, Sc, Pd and Al, a coarser mesh of k-points may change the gradient by up to a quarter, or by 0.04 × 10²¹ V/m² where it is small.", "At Li2 the asymmetry comes out as 0.00, and 7Li's coupling and highest NQR line as 0.0061 and 0.003 MHz. Only Vzz is given as a value, and it shows only that the gradient is near zero, since in a metal so small a one may be mostly the k-mesh's noise.", "Where the asymmetry is near 1, Vzz's sign and axis say little."]}, "run_times": {"this_property": ["Our DFT code, r²SCAN single point with electric field gradients (8 atoms, 2,916 k-points): 51 s on 4 vCPUs (Intel Xeon).", "Our DFT code, r²SCAN single point with electric field gradients on a coarser k-mesh as a check (8 atoms, 1,372 k-points): 56 s on 4 vCPUs (Intel Xeon).", "Our DFT code, r²SCAN single point (8 atoms, 720 k-points): 45 s on 4 vCPUs (Intel Xeon).", "Together these used 10 vCPU-minutes."]}}